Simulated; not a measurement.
{"formula": "Na2Te2O5", "space_group": "C2/c", "property": "point defect", "of": {"defect": "interstitial H"}, "method": {"name": "DD-RSH-CAM supercell at one k-point, with the atoms held where r²SCAN left them after a search in PBEsol, and corrected for its size", "program": "VASP 6.6.1, with our DFT code for the band gap and the permittivities, and pydefect 0.10.1 for the correction", "known_error": "Hydrogen's levels were 0.13 eV from measured ones on average in eight semiconductors, though in wide gaps it came out deep where a shallow state is also seen."}, "notes": ["Charges from +1 to −1 were calculated, in a supercell of 72 atoms whose images lie 9.8 Å apart. There, at one mean-value k-point, away from Γ, VASP relaxed twelve defect structures with PBEsol, and then, with r²SCAN, the best at each charge that the defect held. A relaxation stops, often at its first step in the second functional, once it is predicted to gain under 4 meV more in the first or 8 meV in the second, and that gain is counted. One that runs out of steps may have up to 50 meV left. The size correction (after Kumagai and Oba) uses a static permittivity of 6 to 40 by axis.", "Only its likeliest places were calculated, so a lower one may have been missed. Only the nearest neighbours are listed, so longer bonds may be left out.", "The remaining notes are on the crystal's structure and ground state.", "The gap in r²SCAN is typically 20 to 30% too narrow, by our tests."], "caution": "Some of these results are doubtful; see the notes after them.", "structure": {"cell": {"a": 23.513, "b": 4.894, "c": 9.741, "beta": 102.63}, "sites": [["Na", "8f", 0.0511, 0.0174, 0.4111], ["Na", "8f", 0.1709, 0.0068, 0.706], ["Te", "8f", 0.06, 0.4954, 0.1779], ["Te", "8f", 0.1896, 0.4114, 0.4537], ["O", "8f", 0.046, 0.47, 0.861], ["O", "8f", 0.0523, 0.1194, 0.1549], ["O", "8f", 0.1459, 0.4958, 0.248], ["O", "8f", 0.1475, 0.0989, 0.4621], ["O", "8f", 0.2469, 0.252, 0.3654]], "relaxed_in": "r²SCAN", "starting_structure": "a measured one from the Crystallography Open Database"}, "values": {"host_band_gap_eV": 5.4, "stable_charges": [1, 0, -1], "transition_levels": [{"charges": "+1/0", "above_valence_band_eV": 4.04, "below_conduction_band_eV": 1.35}, {"charges": "0/-1", "above_valence_band_eV": 4.22, "below_conduction_band_eV": 1.18}]}, "ground_state": {"method": "r²SCAN", "program": "our DFT code", "energy_above_hull_meV_per_atom": 0, "magnetic_order": "none"}, "notes_on_the_results": {"notes": ["VASP then ran DD-RSH-CAM on three of the defect's structures and on the perfect cell, with the atoms held. Those are the states that were stable in r²SCAN or might become so, and the hybrid hasn't tested any other charge. The valence-band top is the perfect cell's highest level, moved by r²SCAN's step from its k-point to the true top, and the gap of 5.4 eV is DD-RSH-CAM's by our DFT code. These values leave out spin–orbit coupling, which narrows the ground state's gap by 0.04 eV. DD-RSH-CAM's share of exact exchange falls from 100% at short range to 28% at long range, which is the inverse of the crystal's electronic permittivity, and is half way between at 0.4 Å.", "As the Fermi level rises through the gap, the defect's charge goes from +1 to 0, then −1. (+1/0) lies 4.04 eV above the valence-band top and 1.35 eV below the conduction-band bottom. (0/−1) lies 4.22 eV above the valence-band top and 1.18 eV below the conduction-band bottom.", "Counting from the valence-band top, the study from r²SCAN's energies, in HSE06's gap of 4.1 eV, has (+1/−1) at 2.97 eV. That puts (+1/−1) 1.11 eV below HSE06's conduction-band bottom.", "At a charge of +1, it has 1 O at 1.06 Å. At a charge of 0, with one unpaired electron and 59% of the atoms' spin on one Te, it has 1 O at 0.99 Å. At a charge of −1, it has 1 Te at 1.97 Å.", "At a charge of 0, DD-RSH-CAM leaves a force of 0.8 eV/Å, net of any in the perfect cell, on an atom, so that state might gain up to some tenths of an eV by relaxing.", "The charge 0 is stable by only 0.09 eV, which is within this method's error, so it may not be stable at all. In the study in r²SCAN, the last electron at a charge of −1 is bound hardly more deeply, if at all, than one that traps itself in the perfect crystal, which gains 0.99 eV with its self-interaction avoided. So it may belong or pass to the host, and that charge may not be stable. In our tests on nine oxides of Zn, Cd or main-group metals, DD-RSH-CAM's gap was always wider than the measured one, by 0.7 eV on average. So this gap may be too wide, and levels may lie nearer one edge or both than is given."]}, "run_times": {"this_property": ["Our DFT code, r²SCAN DFPT permittivity and Born charges with their ground state (36 atoms, 25 k-points, further k-points of its own for the field's response): 6 s on one H100 GPU.", "Our DFT code, RPA@r²SCAN dielectric matrix at one q-point with its ground state (36 atoms, 3 k-points, 2,281 empty bands, 100 eV screening cutoff): 2.5 min on 16 vCPUs (AMD EPYC).", "Our DFT code, DD-RSH-CAM single point (36 atoms, 10 k-points): 2.6 min on 16 vCPUs (AMD EPYC).", "Our DFT code, DD-RSH-CAM's screened stand-in single point with band energies (36 atoms, 10 k-points, bands at 4 k-points): 4.5 min on 16 vCPUs (Intel Xeon).", "Our DFT code, r²SCAN single point (36 atoms, 25 k-points): 34 s on 4 vCPUs (Intel Xeon Platinum 8259CL).", "Our DFT code, HSE06 single point with band energies (36 atoms, 10 k-points, bands at 4 k-points): 4.7 min on 16 vCPUs (Intel Xeon).", "Our DFT code, r²SCAN single point with band energies (36 atoms, 36 k-points, bands at 4 k-points): 36 s on 4 vCPUs (Intel Xeon 6975P-C).", "Our DFT code, r²SCAN DFPT Γ-point phonons, permittivity and Born charges with their ground state (36 atoms, 25 k-points, further k-points of its own for the field's response): 8 s on one H100 GPU.", "pydefect, finite-size charge corrections, 14 runs: 2 to 4 s each on 4 vCPUs (AMD EPYC), summing to 43 s.", "Its runs, timed or not, include those on the perfect crystal, and the semilocal search for the defect's structures."]}}